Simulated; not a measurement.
{"material": "amorphous SiO₂/largely crystalline HfO₂ with an oxide layer of 50% Lu and 50% Pm", "family": "dipole layers between amorphous silica and largely crystalline hafnia", "design": {"dopant": "Lu", "codopant": "Pm", "share": 50}, "added_cations_1e14_per_cm2": {"Lu": 3.63, "Pm": 3.63}, "method": "Learned potentials made this structure. NEP89 quenched the two films, and PET-MAD relaxed them, and then, with every mass set to 25 u, melted the middle of the stack at 5000 K, held it at 3200 K for 4.5 ps, cooled it to 1400 K in 9 ps and then to 100 K, and relaxed it. r²SCAN in our DFT code at 500 eV (PAW, Γ point, dipole correction) then relaxed it for up to 12 steps, towards 0.12 eV/Å. Atoms tagged 0 stayed where the potentials put them, and those tagged 2 moved as one body. The undoped stacks' and crystalline oxides' values were calculated beforehand in our DFT code, with the same PAW files. A threshold shift is the vacuum step of a blank, which is the same stack with a layer of HfO₂, less this stack's. The learned potential is poor for open 4f shells, so it melted La in place of Pm, and only the DFT relaxation tells the two apart. There Pm is trivalent, with its 4f electrons held in the core, so their levels are left out of the gap.", "check_against_measurements": "This method missed its check: for six elements, differences between mean shifts were 0.32 V off, where 0.25 was allowed and predicting no change gives 0.44. That supports a large change's direction, and not its size. The other quantities are unchecked. No measured shift was compared for Lu. No measured shift was compared for Pm.", "limits": "There is no silicon channel, gate metal or fixed charge, and the layer was put at the interface by hand. The potentials have no explicit long-range electrostatics. PET-MAD's energies favour large dipoles more than r²SCAN's do, so it probably exaggerates differences between layers. The slab's free faces can set its gap. The melt's height is fixed by an assumed volume for each oxide, which the added thickness mostly repeats.", "note": "This is one small glass. Its step scatters from glass to glass by 0.6 to 1.2 V, depending on the layer, so only the mean of many is a prediction. A state's shares are as our DFT code divides it among the atoms, and another division would give other shares.", "caution": "Some of these results are doubtful; see the notes after them.", "zero_of_the_shifts": "The blank only adds HfO₂ to HfO₂, which should shift nothing, yet its vacuum step lies 0.26 ± 0.05 V from that of the stack with no layer, for an unknown cause. So the zero of these shifts is unsure by about that much, and those from the blank were mostly more negative than the measured ones.", "threshold_shift_of_all_cells_V": {"mean": -0.48, "standard_error": 0.073, "cells": 127, "mean_from_the_stack_with_no_layer": -0.215}, "r2SCAN": {"vacuum_step_hafnia_less_silica_eV": 0.312, "slab_gap_eV": 2.97, "highest_filled_state_shares": {"O": 0.96, "Si": 0.0, "Hf": 0.04, "Lu": 0.0, "Pm": 0.0}, "lowest_empty_state_shares": {"O": 0.51, "Si": 0.48, "Hf": 0.0, "Lu": 0.02, "Pm": 0.0}, "threshold_shift_V": -1.806, "largest_force_left_eV_per_angstrom": 0.107, "dopants": {"Lu": {"effective_coordination_number": 5.05, "oxygen_bond_angstrom": 2.222, "share_of_its_oxygens_on_Si": 0.41, "share_of_its_oxygens_on_Hf": 0.59}, "Pm": {"effective_coordination_number": 5.42, "oxygen_bond_angstrom": 2.357, "share_of_its_oxygens_on_Si": 0.29, "share_of_its_oxygens_on_Hf": 0.67}}, "Si_O_Si_bridges": 42, "oxygens_on_one_Si": 11, "O_O_bonds": 0}, "HSE06_on_that_structure": {"vacuum_step_hafnia_less_silica_eV": 0.245, "slab_gap_eV": 4.019}, "structure_from_the_learned_potentials": {"cell_angstrom": [10.5, 10.5, 29.0], "elements": "O Si Si O O Si Si O O Si O O Si O O O O O Si O O O O O O O O O Si O O Si O O O Si Si O O O Si O O O Si O O Si O O Si Si Si O Si O O O O Si O O Si Si Si O Si Si O O O O Hf Hf O Hf Hf O O O Hf Hf O O O O O O O O O O Hf O O O Hf Hf Hf O O O O O O Hf O Hf O O O O O O O O O Hf Hf Hf O O O Hf O O O Hf O O Hf Hf Hf O O Hf O O Hf O O Hf O Hf O O Lu Lu Pm O O Pm Pm O O Lu O O O O O Lu O Pm", "tags": "10001011111010010011000010101010111011110000100001011100011010100010011012111211221212221212222112122111222112121122222121111112121121222211112211111111111111111111", "positions_angstrom": [[0.553, 9.181, 10.241], [2.773, 7.508, 5.974], [5.548, 6.995, 6.778], [3.584, 1.217, 7.719], [2.265, 1.301, 9.94], [3.217, 6.475, 8.484], [10.391, 4.677, 10.421], [4.914, 8.314, 14.194], [4.388, 10.19, 9.752], [4.797, 9.264, 11.044], [8.252, 2.496, 9.089], [2.497, 7.604, 7.573], [3.604, 9.076, 13.721], [8.548, 8.969, 5.816], [0.393, 4.509, 6.552], [1.123, 4.975, 13.936], [6.854, 7.806, 7.29], [10.115, 5.268, 8.915], [3.741, 1.131, 9.318], [5.107, 7.676, 10.807], [9.142, 8.653, 8.386], [6.147, 5.694, 6.016], [2.276, 0.732, 5.586], [8.913, 0.657, 7.353], [1.093, 3.618, 10.34], [10.33, 0.14, 5.209], [2.253, 8.181, 13.919], [8.212, 4.478, 7.26], [9.933, 0.784, 12.76], [4.796, 1.503, 5.436], [9.106, 3.917, 11.067], [2.027, 4.667, 6.506], [2.834, 6.861, 10.023], [9.337, 1.83, 13.775], [4.711, 2.364, 9.784], [0.05, 9.358, 8.806], [5.294, 3.846, 9.471], [3.43, 0.026, 14.423], [6.129, 9.964, 11.69], [3.838, 5.913, 12.483], [6.69, 4.342, 6.717], [7.545, 0.778, 5.092], [4.416, 7.71, 5.822], [2.776, 3.269, 6.096], [7.466, 0.244, 11.274], [5.593, 3.934, 7.859], [2.401, 5.958, 5.538], [9.656, 5.201, 7.368], [9.346, 6.672, 6.757], [7.409, 1.882, 11.569], [8.824, 0.057, 5.821], [1.477, 2.187, 11.069], [10.306, 5.621, 13.254], [0.497, 10.275, 13.478], [1.202, 10.078, 5.914], [2.55, 5.073, 7.994], [4.798, 6.534, 8.138], [0.084, 5.811, 11.588], [4.385, 4.997, 10.105], [6.364, 1.635, 5.85], [6.641, 4.071, 10.339], [6.475, 1.238, 7.432], [7.868, 3.079, 10.551], [3.366, 1.736, 6.203], [7.773, 1.135, 8.415], [0.888, 9.844, 7.504], [4.093, 6.366, 11.004], [8.456, 7.984, 7.082], [6.737, 3.186, 5.604], [2.342, 2.391, 12.365], [7.618, 0.089, 9.644], [1.851, 8.677, 5.32], [3.139, 3.585, 17.192], [4.66, 2.254, 23.482], [8.751, 10.248, 12.121], [8.446, 3.076, 19.899], [2.914, 9.332, 18.385], [2.909, 1.106, 23.906], [7.628, 7.684, 15.264], [6.188, 0.001, 20.28], [2.907, 10.171, 22.378], [6.412, 10.17, 22.377], [8.272, 4.232, 18.334], [4.66, 3.507, 21.9], [4.369, 7.881, 18.614], [6.412, 8.797, 23.847], [9.91, 8.796, 23.858], [8.171, 8.759, 21.895], [10.009, 9.627, 16.406], [2.907, 6.358, 23.907], [1.382, 8.088, 18.66], [4.66, 0.782, 22.091], [9.907, 4.916, 22.383], [8.159, 6.035, 22.087], [6.411, 1.105, 23.905], [1.33, 0.235, 18.082], [8.004, 6.192, 19.356], [4.659, 7.504, 23.478], [6.342, 4.014, 17.707], [1.151, 8.758, 21.895], [8.162, 3.509, 21.898], [2.743, 8.992, 16.463], [6.431, 5.012, 20.223], [3.542, 5.054, 15.691], [1.159, 0.786, 22.089], [2.906, 4.918, 22.385], [4.658, 6.032, 22.092], [1.269, 1.3, 19.814], [7.173, 4.172, 15.821], [6.411, 3.546, 23.853], [6.485, 2.496, 19.28], [8.162, 0.785, 22.086], [7.185, 0.772, 15.411], [9.501, 4.909, 20.307], [1.158, 3.507, 21.903], [2.905, 8.798, 23.846], [6.409, 6.357, 23.905], [8.162, 2.252, 23.48], [6.409, 4.919, 22.382], [8.373, 5.899, 15.701], [4.66, 8.757, 21.895], [6.007, 9.204, 16.73], [3.014, 5.489, 20.317], [6.191, 9.208, 18.793], [8.082, 9.576, 18.12], [9.979, 6.216, 16.65], [5.053, 2.672, 17.019], [8.161, 7.504, 23.478], [10.162, 2.358, 19.443], [9.905, 3.544, 23.856], [10.141, 9.239, 18.517], [4.732, 1.443, 19.791], [1.156, 7.506, 23.479], [2.954, 0.018, 20.259], [9.906, 6.353, 23.907], [9.91, 10.166, 22.38], [9.909, 1.101, 23.908], [1.157, 6.033, 22.091], [4.767, 6.219, 19.803], [10.259, 10.32, 20.173], [6.541, 7.525, 19.848], [7.958, 9.54, 16.054], [2.909, 3.547, 23.858], [1.158, 2.252, 23.485], [2.612, 2.044, 16.004], [4.612, 0.171, 18.256], [1.54, 0.128, 15.603], [0.838, 8.474, 12.395], [5.148, 7.168, 16.062], [1.646, 4.81, 17.553], [10.282, 7.198, 13.684], [1.523, 6.53, 15.69], [0.938, 5.9, 19.367], [9.465, 7.473, 19.238], [3.537, 9.33, 12.072], [7.462, 2.642, 14.33], [2.983, 2.443, 19.15], [4.649, 5.039, 18.164], [8.925, 4.99, 13.879], [7.038, 6.204, 17.487], [5.364, 2.453, 14.128], [4.94, 1.014, 15.647], [0.074, 1.41, 11.385], [3.462, 3.857, 13.613]]}, "structure_after_r2SCAN": {"cell_angstrom": [10.5, 10.5, 29.0], "elements": "O Si Si O O Si Si O O Si O O Si O O O O O Si O O O O O O O O O Si O O Si O O O Si Si O O O Si O O O Si O O Si O O Si Si Si O Si O O O O Si O O Si Si Si O Si Si O O O O Hf Hf O Hf Hf O O O Hf Hf O O O O O O O O O O Hf O O O Hf Hf Hf O O O O O O Hf O Hf O O O O O O O O O Hf Hf Hf O O O Hf O O O Hf O O Hf Hf Hf O O Hf O O Hf O O Hf O Hf O O Lu Lu Pm O O Pm Pm O O Lu O O O O O Lu O Pm", "tags": "10001011111010010011000010101010111011110000100001011100011010100010011012111211221212221212222112122111222112121122222121111112121121222211112211111111111111111111", "positions_angstrom": [[0.553, 9.271, 10.242], [2.773, 7.508, 5.974], [5.548, 6.995, 6.778], [3.584, 1.217, 7.719], [2.38, 1.35, 9.999], [3.217, 6.475, 8.484], [10.439, 4.698, 10.41], [4.966, 8.561, 14.12], [4.516, 10.248, 9.699], [4.867, 9.359, 11.037], [8.26, 2.516, 9.035], [2.497, 7.604, 7.573], [3.735, 9.465, 13.717], [8.548, 8.969, 5.816], [0.393, 4.509, 6.552], [1.218, 5.205, 13.958], [6.854, 7.806, 7.29], [10.115, 5.268, 8.915], [3.82, 1.174, 9.316], [5.076, 7.76, 10.808], [9.142, 8.653, 8.386], [6.147, 5.694, 6.016], [2.276, 0.732, 5.586], [8.913, 0.657, 7.353], [1.166, 3.681, 10.244], [10.33, 0.14, 5.209], [2.306, 8.696, 13.941], [8.212, 4.478, 7.26], [9.959, 1.132, 12.729], [4.796, 1.503, 5.436], [9.148, 3.927, 11.026], [2.027, 4.667, 6.506], [2.828, 6.892, 10.0], [9.342, 2.302, 13.565], [4.778, 2.416, 9.771], [0.05, 9.358, 8.806], [5.318, 3.914, 9.478], [3.692, 0.458, 14.354], [6.232, 9.987, 11.69], [3.782, 6.027, 12.475], [6.69, 4.342, 6.717], [7.545, 0.778, 5.092], [4.416, 7.71, 5.822], [2.776, 3.269, 6.096], [7.522, 0.336, 11.282], [5.593, 3.934, 7.859], [2.401, 5.958, 5.538], [9.656, 5.201, 7.368], [9.346, 6.672, 6.757], [7.358, 1.964, 11.467], [8.824, 0.057, 5.821], [1.593, 2.319, 11.057], [10.439, 5.838, 13.2], [0.523, 10.718, 13.552], [1.202, 10.078, 5.914], [2.55, 5.073, 7.994], [4.798, 6.534, 8.138], [0.146, 5.83, 11.545], [4.41, 5.06, 10.124], [6.364, 1.635, 5.85], [6.704, 4.184, 10.266], [6.475, 1.238, 7.432], [7.892, 3.144, 10.482], [3.366, 1.736, 6.203], [7.773, 1.135, 8.415], [0.888, 9.844, 7.504], [4.075, 6.444, 11.005], [8.456, 7.984, 7.082], [6.737, 3.186, 5.604], [2.408, 2.631, 12.358], [7.692, 0.104, 9.656], [1.851, 8.677, 5.32], [3.347, 4.27, 17.072], [4.902, 2.993, 23.228], [8.832, 10.479, 12.175], [8.795, 3.767, 19.663], [3.12, 9.947, 18.248], [3.151, 1.844, 23.652], [7.925, 8.312, 15.064], [6.363, 0.708, 19.988], [3.149, 10.91, 22.124], [6.654, 10.909, 22.122], [8.531, 4.965, 18.136], [4.901, 4.246, 21.646], [4.616, 8.521, 18.396], [6.654, 9.536, 23.592], [10.152, 9.535, 23.604], [8.412, 9.498, 21.641], [10.214, 10.285, 16.273], [3.149, 7.097, 23.653], [1.596, 8.773, 18.648], [4.902, 1.521, 21.837], [10.149, 5.655, 22.128], [8.401, 6.774, 21.833], [6.652, 1.844, 23.651], [1.585, 0.879, 17.855], [8.257, 6.895, 19.207], [4.901, 8.243, 23.224], [6.572, 4.686, 17.656], [1.393, 9.497, 21.641], [8.404, 4.248, 21.644], [2.898, 9.486, 16.357], [6.628, 5.676, 19.938], [3.72, 5.612, 15.52], [1.4, 1.524, 21.835], [3.148, 5.656, 22.131], [4.9, 6.771, 21.838], [1.527, 1.99, 19.598], [7.259, 4.821, 15.765], [6.653, 4.285, 23.599], [6.885, 3.151, 19.119], [8.403, 1.524, 21.832], [7.364, 1.43, 15.388], [9.791, 5.619, 20.072], [1.4, 4.246, 21.648], [3.147, 9.536, 23.592], [6.651, 7.096, 23.651], [8.403, 2.991, 23.226], [6.651, 5.657, 22.128], [8.571, 6.539, 15.604], [4.902, 9.496, 21.641], [6.222, 9.767, 16.513], [3.215, 6.208, 20.064], [6.412, 9.838, 18.594], [8.291, 10.177, 17.942], [10.21, 6.879, 16.475], [5.226, 3.21, 17.227], [8.403, 8.243, 23.224], [10.487, 3.082, 19.093], [10.147, 4.283, 23.602], [10.361, 9.915, 18.348], [5.014, 2.166, 19.33], [1.398, 8.244, 23.225], [3.22, 0.726, 19.995], [10.148, 7.092, 23.653], [10.152, 10.905, 22.126], [10.151, 1.84, 23.653], [1.399, 6.772, 21.837], [4.985, 6.908, 19.613], [10.45, 11.071, 19.942], [6.768, 8.2, 19.694], [8.162, 10.154, 15.896], [3.151, 4.286, 23.604], [1.4, 2.99, 23.23], [2.9, 2.711, 15.802], [4.813, 0.763, 17.924], [1.734, 0.644, 15.521], [0.888, 8.94, 12.432], [5.327, 7.694, 16.088], [1.876, 5.512, 17.414], [10.485, 7.441, 13.544], [1.72, 6.914, 15.452], [1.157, 6.629, 19.175], [9.713, 8.149, 19.065], [3.622, 9.611, 12.044], [7.584, 3.292, 14.268], [3.168, 3.159, 18.964], [4.868, 5.774, 17.909], [9.015, 5.341, 13.85], [7.279, 6.932, 17.324], [5.49, 3.033, 14.134], [5.139, 1.534, 15.663], [0.178, 1.533, 11.32], [3.468, 4.093, 13.683]]}, "notes_on_the_results": {"known_limit": "Where our DFT code holds a lanthanide's 4f shell in the core, it uses pslibrary's PAW files with an added f projector. That projector was set by agreement with VASP, so a repeat in VASP isn't wholly independent. "}, "run_times": ["melt and quench of 2 cells with the learned potential PET-MAD, 64 runs (164 atoms): 2,799 to 5,466 s each on 4 vCPUs (AMD EPYC, Intel Xeon).", "r²SCAN relaxation in our DFT code, 128 runs (164 atoms): 192 to 1,588 s each on 16 vCPUs (AMD EPYC, Intel Xeon).", "HSE06 single point in our DFT code, 4 runs (164 atoms): 889 to 1,066 s each on 16 vCPUs (Intel Xeon)."]}